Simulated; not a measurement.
{"formula": "Fe3Pd4Cu2", "space_group": "C2/m", "property": "relaxed structure and formation energy", "method": {"name": "r²SCAN", "program": "dft", "known_error": "On magnetic metals in our tests, it missed measured formation enthalpies by 0.08 eV per atom and volumes by 2% on average. Its competing phases and elements may have used any of our builds. Put on one zero, their energies agreed within 0.13 meV per atom in nine of ten, but about one magnetic run in fifty ended in another state."}, "notes": ["A learned potential took the relaxation's first steps, and DFT finished it. No distortion of lower symmetry was looked for, except any that an order of spins or orbitals brings, so the crystal may be unstable against one.", "The hull is built from a list of measured and predicted phases of these elements, in the same method. Most of those were relaxed by a learned potential and then loosely by DFT, which in a few left the potential's cell as it was.", "In our tests the cohesive energies of 22 transition metals missed by 0.4 eV per atom on average, and a compound carries its elements' errors in proportion.", "The states at the Fermi level are averaged over about 0.1 eV.", "A label such as Fe1 counts that element's sites, in the structure's order.", "The formation energy is relative to ferromagnetic bcc Fe, fcc Pd (ferromagnetic in r²SCAN, unlike the real metal; the moments lower that metal by about 10 meV per Pd atom) and fcc Cu.", "Our list of phases has no other structure of this formula, so none was compared.", "r²SCAN puts the magnetic metals Cr, Fe and Co too low in energy beside many of their compounds, so one that has been made can seem unstable, most of all where that element is among its competing phases. In our tests, the formation energies of CoSb, Co₂P, Zr₂Co, HfCo₂, FeGe, FeSi and Cr₃Si lay about 0.1 to 0.2 eV per atom above measured ones, but those of Pt's alloys with Cr or Fe (CrPt₃, FePt, FePt₃ and Fe₃Pt) lay about as far below.", "r²SCAN can give a metal moments that are too large, or that the real one lacks, and can choose the wrong order."], "caution": "Some of these results are doubtful; see the notes after them.", "values": {"formation_energy_eV_per_atom": -0.085, "energy_above_hull_meV_per_atom": 63, "cohesive_energy_eV_per_atom": 4.33, "band_gap_eV": 0.0, "states_at_fermi_level_per_eV_per_atom": 0.53, "unenhanced_sommerfeld_coefficient_mJ_per_K2_per_mol_of_atoms": 1.26, "density_g_per_cm3": 9.9, "volume_Å3_per_atom": 13.43, "magnetic_order": "ferromagnetic", "kind_of_order_is_decided_in_this_method": true, "net_moment_μB_per_formula_unit": 10.77, "dimensions_of_bonding": 3, "is_polar": false, "nearest_neighbours_Å": {"Cu–Cu": 2.51, "Pd–Cu": 2.59, "Fe–Pd": 2.6}, "neighbours": {"Fe1": "6 Pd (4 at 2.60 and 2 at 2.65 Å), 2 Fe at 2.71 Å and 4 Cu at 2.74 Å [cuboctahedron]", "Fe2": "7 Pd (4 at 2.61, 2 at 2.69 and 1 at 2.78 Å), 3 Cu (2 at 2.63 and 1 at 2.70 Å) and 2 Fe at 2.71 Å [cuboctahedron]", "Pd1": "5 Fe (2 at 2.61, 1 at 2.65 and 2 at 2.69 Å), 2 Cu at 2.62 Å and 5 Pd (2 at 2.71, 2 at 2.77 and 1 at 2.78 Å) [cuboctahedron]", "Pd2": "1 Cu at 2.59 Å, 5 Fe (2 at 2.60, 2 at 2.61 and 1 at 2.78 Å) and 6 Pd (2 at 2.71, 2 at 2.75 and 2 at 2.77 Å) [cuboctahedron]", "Cu": "4 Cu (2 at 2.51 and 2 at 2.71 Å), 3 Pd (1 at 2.59 and 2 at 2.62 Å) and 5 Fe (2 at 2.63, 1 at 2.70 and 2 at 2.74 Å) [cuboctahedron]"}, "lowest_mixture_of_other_formulas": [{"formula": "FePd2Cu", "space_group": "I4/mmm", "share_of_atoms": 0.889, "formation_energy_eV_per_atom": -0.166, "structure_is_by_analogy": true}, {"formula": "Fe", "share_of_atoms": 0.111}], "energy_above_that_mixture_meV_per_atom": 63}, "structure": {"cell": {"a": 13.736, "b": 2.71, "c": 8.059, "beta": 126.33}, "sites": [["Fe", "2a", 0, 0, 0], ["Fe", "4i", 0.3371, 0, 0.3404], ["Pd", "4i", 0.0082, 0, 0.68], ["Pd", "4i", 0.332, 0, 0.6797], ["Cu", "4i", 0.3245, 0, 0.9931]], "relaxed_in": "r²SCAN", "before_relaxation": {"source": "a calculated one from the Alexandria database", "space_group": "C2/m", "cell": {"a": 13.339, "b": 2.712, "c": 8.926, "beta": 129.88}, "sites": [["Fe", "2a", 0, 0, 0], ["Fe", "4i", 0.365, 0, 0.402], ["Pd", "4i", 0.0391, 0, 0.7331], ["Pd", "4i", 0.3338, 0, 0.6768], ["Cu", "4i", 0.2977, 0, 0.932]]}}, "notes_on_the_results": {"notes": ["The crystal's relaxation moved far from the starting structure."]}, "run_times": {"relaxation_and_ground_state": ["The learned potential PET-OMat, first guess at the structure, which DFT may not use (9 atoms): 18 s on 4 vCPUs (AMD EPYC).", "r²SCAN single point, 2 runs (9 atoms): 13 s (81 k-points, spin-polarised) and 15 s (324 k-points, light settings) on 4 vCPUs (AMD EPYC).", "r²SCAN single point, 24 runs (spin-polarised): from 8 s (9 atoms, 384 k-points, light settings) to 81 s (36 atoms, 100 k-points, light settings) on 16 vCPUs, summing to 9.1 min.", "r²SCAN relaxation, 6 runs (spin-polarised): from 15 s (9 atoms, 375 k-points, 2 steps) to 54 s (18 atoms, 175 k-points, 6 steps) on 16 vCPUs, summing to 3.9 min.", "r²SCAN single point with band energies, 2 runs (9 atoms, 800 k-points, bands at 232 k-points, spin-polarised): 30 s each on 16 vCPUs (AMD EPYC).", "Together these used 3.8 vCPU-hours."]}}